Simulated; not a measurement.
{"formula": "TmAu2", "space_group": "I4/mmm", "property": "electric field gradients and quadrupole couplings", "method": {"name": "r²SCAN", "program": "our DFT code", "known_error": "These runs use's own PAW data, which differ from the ground state's."}, "notes": ["The gradients are for atoms at rest. Vzz is the tensor's principal value of largest size. A coupling is the size of eQVzz/h, for the isotope's tabulated quadrupole moment Q (Stone, IAEA, INDC(NDS)-0833, 2021).", "Spin–orbit coupling is left out, which can move the gradients at and beside Au. In our tests it moved some heavy elements' by next to nothing, and Bi's in Bi₂Se₃ by over half.", "In our tests on five metals of lanthanides with 4f in the core, each relaxed in both codes, our DFT code's and VASP's gradients at atoms other than the lanthanide and Pt differed by up to a quarter, and small ones and their asymmetries by more.", "Any hyperfine field from the 4f moments of Tm is left out.", "The remaining notes are on the crystal's structure and ground state.", "Tm is calculated as trivalent, with its 4f electrons held in the core, so their moment and levels are left out. Its PAW file is pslibrary's, regenerated with an added f projector that was set by agreement with VASP.", "The ground state's values with spin–orbit coupling are our DFT code's without it, plus the changes that VASP finds in r²SCAN, since our DFT code can't add it with our PAW files that hold 4f electrons in the core."], "values": {"sites": {"Tm": {"Vzz_1e21_V_per_m2": null}, "Au": {"Vzz_1e21_V_per_m2": -13.2, "asymmetry": 0.0, "Vzz_axis": "along c (along its bonds to Au and Tm)", "isotope": "197Au", "quadrupole_coupling_size_MHz": 175, "highest_NQR_line_MHz": 87.3}}}, "structure": {"cell": {"a": 3.67, "c": 8.91}, "sites": [["Tm", "2a", 0, 0, 0], ["Au", "4e", 0, 0, 0.3356]], "relaxed_in": "r²SCAN", "starting_structure": "a measured one from the Crystallography Open Database"}, "ground_state": {"method": "r²SCAN", "program": "our DFT code", "energy_above_hull_meV_per_atom": 0, "magnetic_order_without_4f_moments": "none"}, "notes_on_the_results": {"notes": ["In 10²¹ V/m², Vzz comes out as −1.02 (asymmetry 0.00) at Tm. That isn't given as a value, since the 4f electrons are frozen as a round shell, which leaves out their own gradient.", "By Löwdin's projections in our DFT code, Au's d orbitals hold 9.62 electrons, and dxy + dx²−y² − (dxz + dyz)/2 − dz² is +0.02, with z along the axis of Vzz. These counts move charge from anions to cations, so they compare only between sites with like neighbours, and to about 0.03 electron. A positive imbalance makes Vzz more positive, but uneven p orbitals, which aren't counted, often outweigh it.", "The gradient at Au is less sure than the known error says. Those of linear gold(I) were 11 to 38% too small, and those of square-planar gold(III) up to 1.9 mm/s off, most of all where the measured one is near zero."]}, "run_times": {"this_property": ["Our DFT code, r²SCAN single point with electric field gradients (3 atoms, 16,200 k-points): 1.7 min on 4 vCPUs (Intel Xeon).", "Our DFT code, r²SCAN single point with electric field gradients on a coarser k-mesh as a check (3 atoms, 6,561 k-points): 46 s on 4 vCPUs (Intel Xeon).", "Our DFT code, r²SCAN single point (3 atoms, 3,888 k-points): 16 s on 4 vCPUs (AMD EPYC).", "Together these used 11 vCPU-minutes."]}}